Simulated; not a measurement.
{"formula": "Gd3(BO3)2F3", "space_group": "C2/c", "property": "band gap and magnetic moments under pressure", "method": {"name": "r²SCAN, from cells of slightly less and more volume with the shape and atoms relaxed, at 0 K", "program": "dft", "known_error": "In our tests of r²SCAN on nine mostly stiff crystals without moments, the gap's dE/d ln V was on average 1.0 eV from the measured one and its dE/dP 7 meV per GPa, though a soft crystal's error per GPa can be many times that, and those tests say nothing of a magnet's slopes."}, "notes": ["The remaining notes are on the crystal's structure and ground state.", "The gap in r²SCAN is typically 20 to 30% too narrow, by our tests.", "r²SCAN can choose the wrong magnetic order, or give one to a crystal that really has none."], "caution": "The crystal's structure or ground state is in some doubt; see the notes after the results.", "values": {"gap_slope_with_pressure_meV_per_GPa": 43.9, "gap_slope_with_log_volume_eV": -5.89, "least_direct_gap_slope_with_log_volume_eV": -6.11, "log_moment_slope_with_log_volume": 0.01, "hydrostatic_bulk_modulus_GPa": 134}, "structure": {"cell": {"a": 12.733, "b": 6.203, "c": 8.271, "beta": 97.33}, "sites": [["Gd", "4e", 0, 0.0998, 0.25], ["Gd", "8f", 0.1771, 0.3944, 0.6785], ["B", "8f", 0.1801, 0.0926, 0.0219], ["O", "8f", 0.1496, 0.2295, 0.1373], ["O", "8f", 0.1482, 0.1055, 0.8573], ["O", "8f", 0.24, 0.4454, 0.4257], ["F", "4e", 0, 0.4792, 0.25], ["F", "8f", 0.052, 0.1783, 0.5388]], "relaxed_in": "r²SCAN", "starting_structure": "a calculated one from the Materials Project"}, "ground_state": {"method": "r²SCAN", "program": "dft", "energy_above_hull_meV_per_atom": 16, "band_gap_eV": 4.63, "magnetic_order": "ferrimagnetic", "kind_of_order_is_decided_in_this_method": false}, "notes_on_the_results": {"notes": ["With 2% less and more volume (steps of 0.02 in ln V), and the shape and atoms relaxed, in the same magnetic order, the pressure changes by +2.81 and −2.55 GPa, which is a bulk modulus of 134 GPa. Each 1% of volume changes a by 0.50%, b by 0.32% and c by 0.18%, and the angles too.", "The r²SCAN gap changes by +115 meV when squeezed and by −121 meV when stretched, so dE/d ln V is −5.89 eV and dE/dP is 43.9 meV per GPa.", "The least direct gap changes by +120 meV when squeezed and by −125 meV when stretched, so its dE/d ln V is −6.11 eV and its dE/dP is 45.6 meV per GPa.", "The integral of the spin density's size, which is 1.51 μB per atom, changes by −0.02% when squeezed and by +0.02% when stretched, so d ln m/d ln V is 0.01. The net moment doesn't change.", "The remaining notes are on the crystal's structure and ground state.", "The magnetic order is undecided, since the lowest states are too close to rank with confidence."]}, "run_times": {"this_property": ["r²SCAN relaxation in a fixed cell, 9 runs (28 atoms, 120 k-points, spin-polarised): from 73 s to 3.4 min (both of those: 5 steps) on 16 vCPUs (AMD EPYC), summing to 17 min.", "r²SCAN single point with band energies, 3 runs (28 atoms, 120 k-points, spin-polarised): from 50 s (bands at 78 k-points) to 64 s (bands at 77 k-points) on 16 vCPUs (AMD EPYC), summing to 2.9 min.", "Together these used 5.3 vCPU-hours."]}}